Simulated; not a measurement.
{"formula": "ZrSiO4", "space_group": "I4_1/amd", "property": "a dopant's or impurity's charge states, levels and formation energy", "of": {"defect": "B on Si's site"}, "series": ["Guests on Si's site in ZrSiO4 (I4_1/amd)", "B on Si's site in different crystals"], "results": {"r²SCAN": {"method": {"name": "r²SCAN supercell at one k-point, searched from several starting structures in PBEsol, with more supplied afterwards, corrected for its size, and set against HSE06's band edges, with the energies of the states that are stable or nearly so from a larger supercell of 252 atoms", "program": "VASP 6.6.1 for the supercells and the alignment of the band edges, and our DFT code for the host's permittivities, gap in HSE06 and competing phases, with our own scripts for the search, the relaxations and the size correction", "known_error": "As it's run here, 23 levels of single acceptors were 0.20 eV from measured ones on average, or 48% of their mean depth, and mostly too deep. It gave no value for 1 more, which may be the harder ones. The tests of the method as it's run here weren't blind: the calculation, and our rules for which values count, were refined after results on those cases had been seen, though nothing was fitted to them. With earlier builds and no larger supercell, a blind test missed our pass mark on 15 acceptors, whose depths were 0.20 eV from measured ones on average (75% of the mean depth), and mostly too large. Localised holes have come out as much as 0.8 eV too deep, which for Zn in Ga₂O₃ was 108% of the measured depth. Formation energies were checked only for 8 interstitial 3d metals in Si, and were 0.43 eV (16%) from measured ones on average, and mostly too low.", "formation_energies": "They are VASP's, all raised by 0.07 eV, which is our DFT code's difference from it on single points at a charge of −1, each with its own elements. That is because VASP's PAW files here are lighter."}, "values": {"host_band_gap_in_HSE06_eV": 6.45, "stable_charges": [3, 0, -1], "transition_levels": [{"charges": "+3/0", "above_valence_band_eV": null, "below_conduction_band_eV": null}, {"charges": "0/-1", "rests_on": "the carrier's orbital in the distorted cell without it, which avoids self-interaction", "above_valence_band_eV": 1.45, "below_conduction_band_eV": 5.0, "kind": "hole localised at the defect"}], "formation_energy_with_fermi_level_at_valence_band_top_eV": {"+3": 1.78, "+2": 2.74, "+1": 3.56, "0": 4.16, "-1": 5.61}, "formation_energy_with_fermi_level_in_mid_gap_eV": 2.38, "growth_for_these_energies": {"chemical_potentials_from_elements_at_0_K_eV": {"B": 0.0, "Si": 0.0}}, "unpaired_electrons": {"+3": 2, "0": 1, "-1": 0}, "capture_of_a_carrier": {"charge_before": 0, "captures": "electron", "zero_phonon_line_eV": 5.0, "relaxation_energy_eV": 1.23, "mean_phonon_energy_meV": 75, "huang_rhys_factor": 16.4, "classical_barrier_to_nonradiative_capture_eV": 2.9, "emission_peak_if_radiative_eV": 3.77, "emission_width_at_300_K_eV": 0.75}, "further_charges_may_be_stable": true}, "bader_charges": {"method": "Bader's partition of r²SCAN's density in our DFT code, on VASP's structures and spins, in units of e. They are usually much smaller than formal charges.", "by_the_cell's_charge": {"+3": {"guest": 2.42, "atom_that_it_replaces": 3.32, "nearest_neighbours": [{"element": "O", "count": 4, "mean_charge": -1.53, "in_the_perfect_crystal": -1.52}]}, "−1": {"guest": 2.43, "atom_that_it_replaces": 3.32, "nearest_neighbours": [{"element": "O", "count": 4, "mean_charge": -1.44, "in_the_perfect_crystal": -1.52}]}}}, "second_code": {"method": "Our DFT code repeated the stable states in r²SCAN as single points on VASP's structures and spins, with its own PAW files and its own energies of the elements. It then searched each for a lower electronic state, with the spin free and the atoms held. The structures, the band edges, any change in a larger supercell and any hydrogen-like estimate are taken from the first calculation, so those aren't checked. For a localised carrier only the closed shell at its structure was repeated, since its energy is taken from that.", "levels_above_valence_band": {"(0/−1)": {"VASP_eV": 1.45, "dft_eV": 1.45, "difference_as_percent_of_the_gap": 0.1}}, "formation_energy_from_the_elements_in_mid_gap": {"VASP_eV": 2.32, "dft_eV": 2.38, "difference_as_percent": 2.9}, "search_by_charge": {"+3": "It found no state more than 0.05 eV lower.", "−1": "It found no state more than 0.05 eV lower."}}}, "HSE06": {"method": {"name": "HSE06 supercell at one k-point, with the atoms relaxed from where r²SCAN left them after a search in PBEsol, and also from where the other hybrid did, and from the structures that were supplied afterwards, and corrected for its size, with r²SCAN's changes of energy in a larger supercell of 252 atoms", "program": "Our DFT code, after the semilocal runs in VASP 6.6.1, with our own scripts for the search, the relaxations and the size correction", "known_error": "As it's run here, 22 levels of single acceptors were 0.12 eV from measured ones on average, or 29% of their mean depth. It gave no value for 2 more, which may be the harder ones. The tests of the method as it's run here weren't blind: the calculation, and our rules for which values count, were refined after results on those cases had been seen, though nothing was fitted to them. It usually binds a localised hole less deeply than the study in r²SCAN does."}, "values": {"host_band_gap_eV": 6.46, "stable_charges": [3, 1, -1], "further_charges_may_be_stable": true, "transition_levels": [{"charges": "+3/+1", "above_valence_band_eV": 1.07, "below_conduction_band_eV": 5.39}, {"charges": "+1/-1", "above_valence_band_eV": 1.15, "below_conduction_band_eV": 5.31}]}}, "DD-RSH-CAM": {"method": {"name": "DD-RSH-CAM supercell at one k-point, with the atoms relaxed from where r²SCAN left them after a search in PBEsol, and also from where the other hybrid did, and from the structures that were supplied afterwards, and corrected for its size, with r²SCAN's changes of energy in a larger supercell of 252 atoms", "program": "Our DFT code, after the semilocal runs in VASP 6.6.1, with our own scripts for the search, the relaxations and the size correction", "known_error": "As it's run here, 20 levels of single acceptors were 0.53 eV from measured ones on average, or 122% of their mean depth, and mostly too deep. We count that as a miss. It gave no value for 4 more, which may be the harder ones. The tests of the method as it's run here weren't blind: the calculation, and our rules for which values count, were refined after results on those cases had been seen, though nothing was fitted to them. Localised holes have come out over 1 eV too deep, which for Li in MgO is over 150% of the measured depth."}, "values": {"host_band_gap_eV": 8.0, "stable_charges": [3, 0, -1], "further_charges_may_be_stable": true, "transition_levels": [{"charges": "+3/0", "above_valence_band_eV": 2.15, "below_conduction_band_eV": 5.85}, {"charges": "0/-1", "above_valence_band_eV": 2.46, "below_conduction_band_eV": 5.54}], "capture_of_a_carrier": {"charge_before": 0, "captures": "electron", "zero_phonon_line_eV": 5.54, "relaxation_energy_eV": 1.67, "mean_phonon_energy_meV": 74, "huang_rhys_factor": 22.5, "classical_barrier_to_nonradiative_capture_eV": 2.23, "emission_peak_if_radiative_eV": 3.87, "emission_width_at_300_K_eV": 0.88}}}}, "formation_energy_from_the_elements_in_mid_gap": {"about": "The guest comes from its element at 0 K, and any atom that it replaces returns to its own, so no compound limits their chemical potentials. The Fermi level is in the middle of HSE06's gap, and each method has its own lowest charge there. The elements have r²SCAN's structures and magnetic orders in each method, but for weak moments and moves worth under 0.05 eV, and any change that r²SCAN found in a larger supercell is added in each, unless the notes on HSE06 say otherwise. Unless it's noted otherwise, the r²SCAN and rev-vdW-DF2 values are VASP's, shifted by our DFT code's difference from it on single points in r²SCAN. The HSE06 value comes from the same code and supercells as its levels, with no dispersion forces. The rev-vdW-DF2 value comes from single points in VASP on r²SCAN's structures and spins, at each charge within 0.5 eV of the lowest in r²SCAN. HSE06's and rev-vdW-DF2's formation energies haven't been checked against measurements.", "r²SCAN": {"program": "VASP, shifted towards our DFT code", "charge": -1, "energy_eV": 2.38}, "HSE06": {"program": "our DFT code", "charge": -1, "energy_eV": 2.38, "by_charge_with_fermi_level_at_valence_band_top_eV": {"+3": 1.18, "+1": 3.31, "−1": 5.61}}, "rev-vdW-DF2": {"program": "VASP, shifted towards our DFT code", "charge": -1, "energy_eV": 1.93}, "agreement": {"on_the_sign": "they agree", "spread_eV": 0.45, "spread_as_percent_of_the_mean_size": 20}}, "explaining_quantities": {"about": "These are for the first supercell, and the charges that came out stable, except those whose energy is only an estimate. Each functional relaxes from the last one's structure, and stops once it's predicted to gain under 8 meV more (16 in r²SCAN, after its first step), so distances may be a few hundredths of an Å off its own minimum, or still the last one's. One k-point can split bonds that should be equal, by as much as 6% for a soft centre in a narrow gap, and so a splitting of that size doesn't show a real distortion. A guest's move off its site may be false too. Orbitals are Kohn–Sham ones at the supercell's one k-point, which misses the band edges, and count from that functional's own valence-band top with no correction for the cell's charge, so they aren't transition levels. The nearest atoms needn't all be bonded.", "host_band_edges_on_r²SCAN's_structure_with_the_mean_potentials_aligned": {"r²SCAN": {"valence_band_top_eV": 0.0, "conduction_band_bottom_eV": 5.23}, "HSE06": {"valence_band_top_eV": -0.82, "conduction_band_bottom_eV": 5.63}}, "host_static_permittivity_in_r²SCAN_principal_values": [11.9, 12.6, 12.6], "r²SCAN": {"moments_and_shares": "within VASP's atomic spheres", "nearest_atoms_of_the_replaced_atom_Å": {"O": [1.62, 1.62, 1.62, 1.62]}, "by_charge": {"+3": {"nearest_atoms_Å": {"O": [1.41, 1.42, 1.61, 1.62]}, "guest_off_its_site_Å": 1.83, "largest_move_of_a_host_atom_Å": 1.15, "the_cell's_moment_μB": 2, "moment_on_the_guest_μB": 0.0, "highest_filled_orbital": {"eV": -0.05, "percent_on_the_guest": 0}, "lowest_empty_orbital": {"eV": 1.1, "percent_on_the_guest": 0}}, "0": {"nearest_atoms_Å": {"O": [1.46, 1.46, 1.58]}, "guest_off_its_site_Å": 0.15, "largest_move_of_a_host_atom_Å": 0.22, "percent_of_the_trapped_carrier_on_the_guest": 0}, "-1": {"no_atom_moved_in_this_functional": true, "nearest_atoms_Å": {"O": [1.49, 1.5, 1.51, 1.51]}, "guest_off_its_site_Å": 0.01, "largest_move_of_a_host_atom_Å": 0.13, "the_cell's_moment_μB": 0, "highest_filled_orbital": {"eV": 0.37, "percent_on_the_guest": 0}, "lowest_empty_orbital": {"eV": 5.19, "percent_on_the_guest": 0}}}}, "HSE06": {"moments_and_shares": "Hirshfeld's and Voronoi's, in our DFT code", "nearest_atoms_of_the_replaced_atom_Å": {"O": [1.62, 1.62, 1.62, 1.62]}, "by_charge": {"+3": {"nearest_atoms_Å": {"O": [1.41, 1.42, 1.6, 1.61]}, "guest_off_its_site_Å": 1.85, "largest_move_of_a_host_atom_Å": 1.17, "the_cell's_moment_μB": 2, "moment_on_the_guest_μB": 0.0, "highest_filled_orbital": {"eV": -0.02, "percent_on_the_guest": 0}, "lowest_empty_orbital": {"eV": 2.9, "percent_on_the_guest": 0}}, "+1": {"nearest_atoms_Å": {"O": [1.38, 1.38, 1.51, 1.54]}, "guest_off_its_site_Å": 0.38, "largest_move_of_a_host_atom_Å": 0.48, "the_cell's_moment_μB": 0, "highest_filled_orbital": {"eV": 0.02, "percent_on_the_guest": 0}, "lowest_empty_orbital": {"eV": 4.92, "percent_on_the_guest": 1}}, "-1": {"nearest_atoms_Å": {"O": [1.49, 1.5, 1.51, 1.51]}, "guest_off_its_site_Å": 0.01, "largest_move_of_a_host_atom_Å": 0.14, "the_cell's_moment_μB": 0, "highest_filled_orbital": {"eV": 0.29, "percent_on_the_guest": 1}, "lowest_empty_orbital": {"eV": 6.4, "percent_on_the_guest": 0}}}}, "DD-RSH-CAM": {"moments_and_shares": "Hirshfeld's and Voronoi's, in our DFT code", "nearest_atoms_of_the_replaced_atom_Å": {"O": [1.62, 1.62, 1.62, 1.62]}, "by_charge": {"+3": {"nearest_atoms_Å": {"O": [1.41, 1.41, 1.6, 1.6]}, "guest_off_its_site_Å": 1.86, "largest_move_of_a_host_atom_Å": 1.25, "the_cell's_moment_μB": 2, "moment_on_the_guest_μB": 0.0, "highest_filled_orbital": {"eV": -0.01, "percent_on_the_guest": 0}, "lowest_empty_orbital": {"eV": 5.01, "percent_on_the_guest": 0}}, "0": {"nearest_atoms_Å": {"O": [1.44, 1.44, 1.45, 1.64]}, "guest_off_its_site_Å": 0.21, "largest_move_of_a_host_atom_Å": 0.23, "the_cell's_moment_μB": 1, "moment_on_the_guest_μB": 0.01, "highest_filled_orbital": {"eV": 0.15, "percent_on_the_guest": 1}, "lowest_empty_orbital": {"eV": 4.72, "percent_on_the_guest": 2}}, "-1": {"nearest_atoms_Å": {"O": [1.5, 1.51, 1.51, 1.51]}, "guest_off_its_site_Å": 0.01, "largest_move_of_a_host_atom_Å": 0.15, "the_cell's_moment_μB": 0, "highest_filled_orbital": {"eV": 0.38, "percent_on_the_guest": 1}, "lowest_empty_orbital": {"eV": 7.94, "percent_on_the_guest": 0}}}}}, "structure": {"host": {"relaxed_in": "r²SCAN", "relaxed_by": "our DFT code", "origin_choice": 2, "cell": {"a": 6.623, "c": 5.988}, "sites": [["Zr", "4a", 0, 0.75, 0.125], ["Si", "4b", 0, 0.25, 0.375], ["O", "16h", 0, 0.066, 0.1958]], "starting_structure": "a measured one from the Crystallography Open Database"}, "defect_in_r²SCAN": {"supercell_vectors_Å": [[6.623, -6.623, 5.988], [6.623, 6.623, 5.988], [-6.623, -6.623, 5.988]], "the_16_nearest_atoms_from_the_guest_by_charge_Å": {"+3": [["O", -0.91, -0.04, -1.09], ["O", -0.06, -0.92, 1.08], ["O", -0.05, 1.54, 0.48], ["O", 1.55, -0.07, -0.48], ["Si", -1.33, 1.93, 1.5], ["Si", 1.94, -1.35, -1.51], ["Zr", -1.32, 2.01, -1.57], ["Zr", 2.02, -1.34, 1.56], ["O", -2.14, -1.96, 0.19], ["O", 2.14, 0.79, 1.89], ["O", 0.81, 2.13, -1.9], ["Zr", 2.12, 2.1, -0.01], ["O", -1.57, -2.47, -0.76], ["O", -1.48, 0.75, 2.59], ["O", 0.77, -1.49, -2.6], ["O", -2.47, 2.0, 0.37]], "0": [["O", 1.15, -0.07, 0.9], ["O", -1.15, -0.07, 0.9], ["O", 0.0, 1.03, -1.05], ["O", 0.0, -1.26, -0.94], ["Zr", 0.0, -0.13, 2.83], ["Zr", 0.0, -0.1, -3.01], ["O", 0.0, 1.98, 2.51], ["O", 0.0, -2.23, 2.48], ["O", 2.07, -0.17, -2.61], ["O", -2.07, -0.17, -2.61], ["O", 1.22, 3.19, 0.36], ["O", -1.22, 3.19, 0.36], ["Zr", 0.0, 3.12, -1.53], ["Si", 0.0, 3.19, 1.43], ["O", 3.33, 1.09, -0.5], ["O", -3.33, 1.09, -0.5]], "-1": [["O", 0.0, 1.13, -0.96], ["O", 1.15, -0.01, 0.97], ["O", -1.15, -0.01, 0.97], ["O", 0.0, -1.16, -0.97], ["Zr", 0.0, -0.01, 2.87], ["Zr", 0.0, -0.01, -2.87], ["O", 0.0, 2.1, 2.57], ["O", 2.11, -0.01, -2.57], ["O", -2.11, -0.01, -2.57], ["O", 0.0, -2.12, 2.57], ["Zr", 0.0, 3.22, -1.46], ["Zr", 3.23, -0.01, 1.46], ["Zr", -3.23, -0.01, 1.46], ["Zr", 0.0, -3.24, -1.46], ["O", 1.22, 3.31, 0.43], ["O", -1.23, 3.31, 0.43]]}}}, "notes": {"on all the methods": ["Charges from +3 to −1 were calculated, in a supercell of 96 atoms whose images lie 11.1 Å apart. There, at one mean-value k-point, away from Γ, VASP relaxed 67 defect structures with PBEsol, and then, with r²SCAN, the best at each charge that the defect held. A relaxation stops, often at its first step in the second functional, once it is predicted to gain under 4 meV more in the first or 8 meV in the second (16 after its first step), and that gain is counted. One that runs out of steps may have up to 50 meV left. The size correction (after Kumagai and Oba) uses a static permittivity of 11.9 to 12.6 by axis. Of the structures in PBEsol, 40 began from random distortions, at charges of +2, +1, 0 and −1, and twelve of these came to no usable end. Where PBEsol left other forms near the best there, the lowest few were relaxed in r²SCAN too. Last, eight in PBEsol began from the best structure of a nearby charge. That stage found no clearly lower state that is counted. After all that, four more structures were supplied, since other runs of ours suggested a lower state or a further stable charge. At +2 there was one that we had relaxed from the same defect's structure in a like crystal. At +1 there was one that we had relaxed from one of this search's own, whose holes were spread in PBEsol. At +3 and +2 there were two that we had reached by relaxations, at this charge or others, from a structure that our searches by DFT had found for another guest in this crystal. Each was relaxed in r²SCAN in the first supercell and, if it was sound there, in the larger one, which decides. That lowered r²SCAN's own state by 4.56 eV at +3, 1.19 eV at +2 and 0.10 eV at +1.", "Only the nearest neighbours are listed, so longer bonds may be left out.", "Every value leaves out spin–orbit coupling, which in r²SCAN hardly changes the host's gap.", "The host was relaxed with its symmetry kept. On a coarser k-mesh that both codes took, VASP's gap with the supercell's PAW files differs from our DFT code's in HSE06 by +0.007 eV (+0.1%), and in DD-RSH-CAM by +0.024 eV (+0.3%).", "DD-RSH-CAM's share of exact exchange comes from the electronic permittivity in r²SCAN, and wasn't made self-consistent.", "The search can still miss a lower structure. In 91 settled defects of a random sample, twelve further random starting structures at each charge that they held lowered the least energy at some Fermi level by over 0.1 eV in 11, in r²SCAN's first supercell. The median of those falls was 0.4 eV (17% of the gap), and the largest 1.9 eV. Counting unstable charges too, 27 of 424 states fell by over 0.1 eV. This record's values include no such further random structures.", "To scale any error here, 0.1 eV is 1.6% of this crystal's gap in HSE06. The tests and other runs of ours that the methods' notes cite mostly used earlier builds of the programs."], "on r²SCAN": ["Aligned by the mean electrostatic potential, HSE06's valence-band top lies 0.82 eV below r²SCAN's, and its conduction-band bottom 0.40 eV above r²SCAN's, whose gap is 5.23 eV with the supercell's settings. Unless it is said below, a deep level stays put while those edges move, so its depth changes by that edge's shift.", "With r²SCAN, VASP also relaxed the states that are stable or nearly so in a larger supercell, of 252 atoms whose images lie 14.5 Å apart, and corrected them likewise. That changed their energies by +0.17 eV at +3, +0.05 eV at +2, +0.02 eV at +1, −0.02 eV at 0, −0.01 eV at 0 with the hole trapped and −0.03 eV at −1. The results include those changes, while the structures and the relaxation that follows a capture are the first cell's. Any other charge takes the change of the nearest one that was repeated without a trapped carrier. Counting from the valence-band top, the first cell alone gave (+3/0) unsettled at 0.85 eV; (0/−1) at 1.46 eV.", "The level (+3/0) isn't settled, since if the localised hole comes out too deep, it comes out too near the valence band. The crossing (+3/−1) doesn't depend on that, and lies 0.96 eV above the valence-band top. At the level (0/−1) the hole is localised on a single O (one with 1 B and 2 Zr neighbours). Its energy is taken from the orbital that it empties, in the distorted cell with that orbital filled, since r²SCAN would spread it out, and moves with the valence-band top from r²SCAN to HSE06.", "At a charge of −1, it has 4 O at 1.50 Å, where Si had 4 O at 1.62 Å. At a charge of +3, with two unpaired electrons and 89% of the atoms' spin on two O, it has 4 O at 1.41 to 1.62 Å, where Si had 4 O at 1.62 Å (of which 2 O are now 2.91 to 3.03 Å away), and lies 1.8 Å off the site, and one O atom has moved 1.2 Å off its site, and two O have formed a bond of 1.22 Å. At a charge of 0 the defect has the localised hole. 75% of its orbital is on one O. The O's bond to B, of 1.51 Å, lengthens by 0.06 Å, and its 2 bonds to Zr, of 2.14 to 2.22 Å, lengthen by between 0.16 and 0.21 Å.", "At a charge of 0 the defect can capture an electron from the conduction-band bottom, which frees 5.00 eV. The atoms then move, by 2.1 amu^½ Å in mass-weighted distance, and give 1.23 eV to phonons, so the emission peaks at 3.77 eV. Of that relaxation, 0.36 eV is the correction for the cell's size, mostly for the ions' polarisation beyond it. The motion and its forces are only those within the cell. By the forces that set off that motion, the phonons' mean energy is 75 meV, and so the Huang–Rhys factor is 16. That makes the band 0.71 eV wide at half its height in the cold, and 0.75 eV at 300 K. The two states' parabolas cross 2.9 eV up, which is the classical barrier to capture without light. Any error in HSE06's gap passes into these energies. Stiff modes rule the phonons' mean energy, so the Huang–Rhys factor is a lower bound. The electron is taken from its band's edge, though by this method it first traps itself in this crystal, by 0.57 eV, which would lower the zero-phonon line by as much. In our tests of an earlier version of this method in GaN, emission peaks were 0.15 to 0.9 eV too low, or 4 to 26% of its gap.", "By this method a hole also traps itself in the perfect crystal, by 0.32 eV, so no more than the rest of its depth binds it to the defect.", "These numbers aren't settled, and are only for information. Counted from the valence-band top, the runs put the level (+3/0) at 0.79 eV.", "HSE06 often makes so wide a gap too narrow, by a few tenths of an eV or, in the widest, by over 2 eV, so levels may lie further from one edge or both than is given, and one just inside the true gap may be missed. The edges' error also passes into the formation energies of charged states, and of those with a shallow or localised carrier.", "The search didn't go past a charge of +3, at which two O are bonded to each other. Such a state can often take a further hole, so a higher charge may be stable.", "At a charge of +3, some of the holes are in a bond between the host's own O atoms. In r²SCAN the lowest such bond that we found in the perfect crystal, calculated likewise, has its own level (+2/0) 0.14 eV below the valence-band top.", "The formation energies count from the elements at 0 K, and not from a real growth, since a compound that limits that is held out so that predictions can be checked on it. So they don't tell how readily the defect forms, and may be below zero.", "Between the charges +3 and −1 this B's Bader charge changes by only 0.01 e, so the carriers that make that difference probably lie mostly on the host's atoms."], "on HSE06": ["Our DFT code then relaxed the perfect cell and twelve of the defect's structures in HSE06, on the same lattice. The perfect cell's atoms moved by up to 0.01 Å, which gained 0.01 eV, and the defect's structures were given the same moves beforehand. The valence-band top and the gap of 6.46 eV are HSE06's by our DFT code for the crystal's own cell, whose atoms were relaxed likewise, but on a k-mesh and with its symmetry kept. That widened the gap by 0.01 eV.", "At each structure's end our DFT code searched for a lower electronic state, with the net spin free. The atoms were held in that search, so it can miss a state that is lower only once they have moved. For the states that count it found none more than 0.03 eV lower.", "At a charge of +3 the defect was also relaxed from the structure and spin that it has in DD-RSH-CAM, which gave a lower state than it had until then. At a charge of +2 the defect was also relaxed from the structure and spin that it has in DD-RSH-CAM, which gave no clearly lower state that it holds tightly. Last, this hybrid relaxed the defect straight from each supplied structure. At +3 and +2 that gave the state that counts, whose gain on relaxing is from there. At +1 that gave no clearly lower state that is counted.", "With r²SCAN, VASP also relaxed the states that are stable or nearly so in a larger supercell, of 252 atoms whose images lie 14.5 Å apart, and corrected them likewise. That changed their energies by +0.17 eV at +3, +0.05 eV at +2, +0.02 eV at +1, −0.01 eV at 0 and −0.03 eV at −1. HSE06 wasn't run in that cell, and its energies at those charges are given the same changes. Any other charge takes the change of the nearest one that was repeated without a trapped carrier. Where its own hole is spread and not trapped, that state takes the change of the one without it. But the hybrid's state takes −0.03 eV at +1 instead, which is r²SCAN's change for another of its structures or spins.", "As the Fermi level rises through the gap, the defect's charge goes from +3 to +1, then −1. (+3/+1) lies 1.07 eV above the valence-band top and 5.39 eV below the conduction-band bottom. It takes more than one electron at once (negative U), and there the charge +2 lies 0.13 eV higher. (+1/−1) lies 1.15 eV above the valence-band top and 5.31 eV below the conduction-band bottom. It takes more than one electron at once, but there the charge 0 lies 0.00 eV higher, so near that a negative U isn't shown.", "Counting from the valence-band top, the study from r²SCAN's energies, in HSE06's gap of 6.45 eV on r²SCAN's structure, has (+3/0) unsettled at 0.79 eV; (0/−1) at 1.45 eV. That study's energy at a charge of 0 isn't plain r²SCAN's, whose self-interaction tends to spread a carrier. The trapped hole's energy is taken from its orbital, as calculated in the same structure without that carrier.", "At a charge of −1, it has 4 O at 1.51 Å, where Si had 4 O at 1.62 Å. At a charge of +1, it has 4 O at 1.38 to 1.54 Å, where Si had 4 O at 1.62 Å, and lies 0.4 Å off the site, and two O have formed a bond of 1.50 Å. At a charge of +3, with two unpaired electrons and 91% of the atoms' spin on two O, it has 4 O at 1.41 to 1.61 Å, where Si had 4 O at 1.62 Å (of which 2 O are now 2.92 to 3.02 Å away), and lies 1.9 Å off the site, and one O atom has moved 1.2 Å off its site, and two O have formed a bond of 1.18 Å.", "The defect's own relaxation in HSE06 gained 0.08 eV at +3, 0.07 eV at +2, 0.02 eV at +1, 0.01 eV at 0 and 0.01 eV at −1. With self-interaction taken out, the study in r²SCAN traps a hole 1.45 eV from the valence-band top, at a charge of 0. Methods can differ by half an eV or more on such a carrier, even on one structure.", "The following capture's numbers are only for information, and aren't settled, since one of its two states isn't counted as stable. At a charge of 0 the defect can capture an electron from the conduction-band bottom, which frees 5.31 eV. Of that relaxation, 0.39 eV is the correction for the cell's size, mostly for the ions' polarisation beyond it. The motion and its forces are only those within the cell. By the forces that set off that motion, the phonons' mean energy is 74 meV, and so the Huang–Rhys factor is 20. That makes the band 0.78 eV wide at half its height in the cold, and 0.82 eV at 300 K. The two states' parabolas cross 2.5 eV up, which is the classical barrier to capture without light. Any error in HSE06's gap passes into these energies. This capture is at the level (0/−1), 1.14 eV above the valence-band top and 5.31 eV below the conduction-band bottom. That isn't among the levels above, since the state at a charge of 0 misses being stable by 0.00 eV where it comes nearest. In that state, with one unpaired electron and 79% of the atoms' spin on one O, it has 4 O at 1.46 to 1.58 Å, where Si had 4 O at 1.62 Å.", "HSE06 often makes so wide a gap too narrow, by a few tenths of an eV or, in the widest, by over 2 eV, so levels may lie further from one edge or both than is given, and one just inside the true gap may be missed.", "The search can miss holes that are trapped on separate anions, and the hybrid was given a further start for them only where its notes say so, on one choice of atoms. So a state with several holes may lie lower than any here, by some tenths of an eV or more, which would move or add levels on the valence band's side.", "This B has no valence electron left to give once the defect's charge is −1, so at +1 the further holes are on the host's atoms."], "on DD-RSH-CAM": ["Our DFT code then relaxed the perfect cell and eleven of the defect's structures in DD-RSH-CAM, on the same lattice. The perfect cell's atoms moved by up to 0.01 Å, which gained 0.12 eV, and the defect's structures were given the same moves beforehand. The valence-band top and the gap of 8.00 eV are DD-RSH-CAM's by our DFT code for the crystal's own cell, whose atoms were relaxed likewise, but on a k-mesh and with its symmetry kept. That narrowed the gap by 0.01 eV. DD-RSH-CAM's share of exact exchange falls from 100% at short range to 26% at long range, which is the inverse of the crystal's electronic permittivity, and is half way between at 0.3 Å. Where a band edge is made of d levels whose shell isn't full, DD-RSH-CAM's gap can be far too wide: by 1 to 3 eV in the monoxides from MnO to NiO (Liu et al., 2020, J. Phys.: Condens. Matter 32, 015502). In our tests it is 0.7 eV too wide in TiO₂, whose shell is empty, and in LiCoO₂, whose cobalt has no moment, it is 6.5 eV where HSE06 gives 4.2.", "At each structure's end our DFT code searched for a lower electronic state, with the net spin free. The atoms were held in that search, so it can miss a state that is lower only once they have moved. For the states that count it found none more than 0.03 eV lower.", "At a charge of +2 the defect was also relaxed from the structure and spin that it has in HSE06, which gave a lower state than it had until then. Last, this hybrid relaxed the defect straight from each supplied structure. At +3 and +2 that gave the state that counts, whose gain on relaxing is from there. At +1 that gave no clearly lower state that is counted.", "With r²SCAN, VASP also relaxed the states that are stable or nearly so in a larger supercell, of 252 atoms whose images lie 14.5 Å apart, and corrected them likewise. That changed their energies by +0.17 eV at +3, +0.05 eV at +2, +0.02 eV at +1, −0.01 eV at 0 and −0.03 eV at −1. DD-RSH-CAM wasn't run in that cell, and its energies at those charges are given the same changes. Any other charge takes the change of the nearest one that was repeated without a trapped carrier. Where its own hole is spread and not trapped, that state takes the change of the one without it. But the hybrid's state takes −0.03 eV at +1 instead, which is r²SCAN's change for another of its structures or spins.", "As the Fermi level rises through the gap, the defect's charge goes from +3 to 0, then −1. (+3/0) lies 2.15 eV above the valence-band top and 5.85 eV below the conduction-band bottom. It takes more than one electron at once (negative U), and there the charge +2 lies 0.15 eV higher and +1 lies 0.03 eV higher. (0/−1) lies 2.46 eV above the valence-band top and 5.54 eV below the conduction-band bottom.", "Counting from the valence-band top, the study from r²SCAN's energies, in HSE06's gap of 6.4 eV, has (+3/0) unsettled at 0.79 eV; (0/−1) at 1.45 eV. That puts (0/−1) 5.00 eV below HSE06's conduction-band bottom. That study's energy at a charge of 0 isn't plain r²SCAN's, whose self-interaction tends to spread a carrier. The trapped hole's energy is taken from its orbital, as calculated in the same structure without that carrier.", "At a charge of −1, it has 4 O at 1.51 Å, where Si had 4 O at 1.62 Å. At a charge of 0, with one unpaired electron and 88% of the atoms' spin on one O, it has 4 O at 1.44 to 1.64 Å, where Si had 4 O at 1.62 Å. At a charge of +3, with two unpaired electrons and 94% of the atoms' spin on two O, it has 4 O at 1.41 to 1.60 Å, where Si had 4 O at 1.62 Å (of which 2 O are now 2.91 to 3.04 Å away), and lies 1.9 Å off the site, and one O atom has moved 1.3 Å off its site, and two O have formed a bond of 1.17 Å.", "The defect's own relaxation in DD-RSH-CAM gained 0.20 eV at +3, 0.18 eV at +2, 0.05 eV at +1, 0.73 eV at 0 and 0.02 eV at −1. With self-interaction taken out, the study in r²SCAN traps a hole 1.45 eV from the valence-band top, at a charge of 0. Methods can differ by half an eV or more on such a carrier, even on one structure.", "At a charge of 0 the defect can capture an electron from the conduction-band bottom, which frees 5.54 eV. The atoms then move, by 2.6 amu^½ Å in mass-weighted distance, and give 1.67 eV to phonons, so the emission peaks at 3.87 eV. Of that relaxation, 0.39 eV is the correction for the cell's size, mostly for the ions' polarisation beyond it. The motion and its forces are only those within the cell. By the forces that set off that motion, the phonons' mean energy is 74 meV, and so the Huang–Rhys factor is 22. That makes the band 0.83 eV wide at half its height in the cold, and 0.88 eV at 300 K. The two states' parabolas cross 2.2 eV up, which is the classical barrier to capture without light. Any error in DD-RSH-CAM's gap passes into these energies. Stiff modes rule the phonons' mean energy, so the Huang–Rhys factor is a lower bound. This hybrid's light, as it's calculated here, wasn't checked against measurement.", "The search can miss holes that are trapped on separate anions, and the hybrid was given a further start for them only where its notes say so, on one choice of atoms. So a state with several holes may lie lower than any here, by some tenths of an eV or more, which would move or add levels on the valence band's side.", "At a charge of +3, some of the holes are in a bond between the host's own O atoms. In DD-RSH-CAM the lowest such bond that we found in the perfect crystal, calculated likewise, has its own level (+2/0) 1.01 eV above the valence-band top."]}, "run_times": ["HSE06 single point, with a search for lower states, in our DFT code, 2 runs (96 atoms): 237 to 880 s each on 8 vCPUs (AMD EPYC, Intel Xeon).", "HSE06 relaxation, with a search for lower states, in our DFT code, 10 runs (96 atoms): 360 to 14,608 s each on 8 vCPUs (AMD EPYC, Intel Xeon).", "HSE06 band edges of the host in our DFT code (12 atoms): 14 s on 16 vCPUs (AMD EPYC).", "HSE06 relaxation of the host's own cell in our DFT code (12 atoms): 37 s on 8 vCPUs (Intel Xeon).", "HSE06 band edges of the host in our DFT code (12 atoms): 145 s on 8 vCPUs (Intel Xeon).", "DD-RSH-CAM single point, with a search for lower states, in our DFT code, 2 runs (96 atoms): 255 to 1,802 s each on 8 vCPUs (AMD EPYC, Intel Xeon).", "DD-RSH-CAM relaxation, with a search for lower states, in our DFT code, 10 runs (96 atoms): 769 to 7,202 s each on 8 vCPUs (AMD EPYC, Intel Xeon).", "DD-RSH-CAM band edges of the host in our DFT code (12 atoms): 18 s on 16 vCPUs (AMD EPYC).", "DD-RSH-CAM relaxation of the host's own cell in our DFT code (12 atoms): 68 s on 8 vCPUs (AMD EPYC).", "DD-RSH-CAM band edges of the host in our DFT code (12 atoms): 216 s on 8 vCPUs (Intel Xeon).", "HSE06 relaxation, with a search for lower states, in our DFT code, 3 runs (96 atoms): 29 to 54 s each on one H100.", "DD-RSH-CAM relaxation, with a search for lower states, in our DFT code, 3 runs (96 atoms): 49 to 70 s each on one H100.", "HSE06 single point of a reference in our DFT code, 2 runs (2 to 12 atoms): 11 to 20 s each on 8 vCPUs (AMD EPYC).", "r²SCAN single point, with a search for lower states, in our DFT code, 4 runs (96 atoms): 103 to 164 s each on 8 vCPUs (AMD EPYC, Intel Xeon).", "r²SCAN single point of a reference in our DFT code, 2 runs (2 to 12 atoms): 3 to 4 s each on 8 vCPUs (AMD EPYC)."]}